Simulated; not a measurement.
{"material": "A free film of antipolar orthorhombic (Pbca) Hf0.5Zr0.5O2 with (011) faces, 8 layers of cations thick, at its crystal's own lattice, bare", "series": ["A free film of Hf0.5Zr0.5O2, about 1.5 nm thick, at its crystal's own lattice, bare. What changes is the phase and its face.", "A free film of a compound in the phase antipolar orthorhombic (Pbca) with (011) faces, 8 layers of cations thick, at its crystal's own lattice, bare. What changes is the compound.", "A free film of Hf0.5Zr0.5O2 with faces that come from the fluorite cube's {110}, 8 layers of cations thick, at its crystal's own lattice, bare. What changes is the phase and its face.", "A free film of antipolar orthorhombic (Pbca) Hf0.5Zr0.5O2 with (011) faces, at its crystal's own lattice, bare. What changes is the thickness.", "A free film of antipolar orthorhombic (Pbca) Hf0.5Zr0.5O2 with (011) faces, 8 layers of cations thick, at its crystal's own lattice, with both faces ended alike. What changes is the ending."], "method": "Plane-wave PAW DFT in VASP 6.6.1, with static nuclei and a 600 eV cutoff, on a neutral periodic film of Zr16Hf16O64 with 14 Å of vacuum and a dipole correction. It was cut from the crystal's r²SCAN+rVV10 structure (indexed on a cell of 10.023, 5.238 and 5.063 Å at 90.0°, 90.0° and 90.0°), with a face of 7.286 × 10.023 Å at 90.0°. Hf and Zr fill alternate planes, which cross the film. Energies are on a 1×1 k-mesh that is shifted off Γ. Levels are on a 2×2 one with Γ, which can miss a band's edge, and so are HSE06's energies, as differences from r²SCAN+rVV10's. One-shot HSE06 is HSE06's energy and levels on r²SCAN+rVV10's orbitals, without self-consistency. There is no vibrational energy, substrate or electrode. The learned potential PET-MAD, with an electrostatic term of ours, relaxed 1783 arrangements of a face on 3 cuts of the crystal, with the inside held, and then 57 whole films. It also relaxed 16 starts made from the forms that like films take at another thickness or strain, in a smaller cell or in a like compound, or from its own with Hf and Zr exchanged. With steps from PET-MAD, r²SCAN+rVV10 relaxed 7 structures, and this is the lowest that keeps the phase. The others ended +0.35, +1.09, +1.52, +1.63, +1.64 and +1.89 eV from it. No larger cell was searched, and no other phase unless this film or a like one fell into it. Every atom was free, with no symmetry. The other functionals' values are single points on that structure and on its crystal's. By our own marks, a film keeps its phase if at most a twentieth of its middle layers' bonds break, as few are new, and as vectors they lie within 0.35 Å of the crystal's on average. A bond that moves by over 1.2 Å counts as broken.", "known_errors": ["r²SCAN+rVV10's bare surface energies, as means over Wulff shapes, against 17 measured on oxides, nearly all by calorimetry on powders: 28% off on average (our mark is 25%), and 7 are too large in size; the changes between them are 79% off (mark 50%), and 37 of 49 go the right way. This missed our marks. The measurements disagree too: monoclinic ZrO2 has 3.45 J/m² by its heat of solution (Radha et al., 2009), and 1.93 by that of adsorbing water (Drazin and Castro, 2015).", "r²SCAN+rVV10's shifts of the outer atoms, against 18 from diffraction on TiO2, Al2O3, MgO and ZnO: 64% off on average (our mark is 40%), and 12 are too large in size; 16 of 18 have the right sign. This missed our marks.", "The crystals' ionisation energies in HSE06, one-shot or self-consistent, against 9 from photoemission on oxides and GaN: 7% off on average (our mark is 10%), and 3 are too large in size; the changes between them are 71% off (mark 50%), and 24 of 27 go the right way. This missed our marks.", "A search with twice the effort, from another seed, found a lower form, by over 0.02 J/m², in 0 of 40 bare films that keep their phase. The largest gain was 0.00 J/m², or 0% of their mean surface energy.", "The records give the forms so found, but a film with no such start may have missed as much.", "In PBEsol, Quantum ESPRESSO's energies for each area differ from VASP's by 1.1% on average, in 82 of our bare films.", "On average over the 306 of our bare Hf0.5Zr0.5O2 films that had both, one-shot HSE06 differs from self-consistent HSE06 by 0.2% in the energy for each area, +0.05 eV (+0.6%) in the ionisation energy and +0.13 eV (+2.4%) in the gap."], "doubts": ["It was cut through a plane of cations, which left at least one face grooved or stepped, with its outer plane only partly filled. Its layers here are equal groups of cations in order of their heights as cut, and one may span two planes."], "thickness_at_the_crystal's_density_nm": 1.46, "r²SCAN+rVV10_phase": "Of the 154 bonds that its middle has as cut, it has broken 0, and it has made 0 new. As vectors they lie 0.08 Å from the crystal's. The coordination there is 6.8. So it keeps its phase.", "energies": {"about": "The film's energy over that of its crystal, for the area of its two faces, so it's their mean.", "surface_energy_J_per_m2": {"r²SCAN+rVV10": 1.897, "r²SCAN": 1.621, "PBEsol": 1.521, "LDA": 1.78, "one-shot HSE06": 1.476, "spread_as_percent_of_the_main_value": 22}, "the_compound's_usual_phase": "monoclinic (P2₁/c)", "the_film's_energy_over_that_phase's_crystal_meV_per_cation": {"r²SCAN+rVV10": 562.0, "r²SCAN": 502.8, "PBEsol": 474.0, "LDA": 533.9, "one-shot HSE06": 475.2}, "its_own_crystal's_part_of_that_meV_per_cation": {"r²SCAN+rVV10": 21.6, "r²SCAN": 40.9, "PBEsol": 40.9, "LDA": 26.8, "one-shot HSE06": 54.8}}, "r²SCAN+rVV10_stress": {"about": "The film's stress beyond its crystal's, as the mean of its two faces. It's positive where a face would shrink, and x is along the cell's first axis.", "surface_stress_N_per_m": {"xx": 2.96, "yy": 0.28, "xy": -0.16}}, "levels_eV": {"the_top's_vacuum_over_the_bottom's": {"r²SCAN+rVV10": -0.15, "r²SCAN": -0.15, "PBEsol": -0.14, "LDA": -0.14}, "about_the_edges": "Against the vacuum beside each face. The film's own edges are its last filled and first empty levels, wherever in the film they lie. The crystal's edges are those of the bulk, placed by the mean potential at the middle layers' cations, so they leave out surface states and confinement.", "the_film's_own_edges": {"r²SCAN+rVV10": {"top": {"ionisation_energy": 6.61, "electron_affinity": 2.65}, "bottom": {"ionisation_energy": 6.76, "electron_affinity": 2.8}, "gap": 3.96}, "one-shot HSE06": {"top": {"ionisation_energy": 7.37, "electron_affinity": 2.19}, "bottom": {"ionisation_energy": 7.52, "electron_affinity": 2.34}, "gap": 5.18}}, "the_crystal's_edges": {"r²SCAN+rVV10": {"top": {"ionisation_energy": 7.08, "electron_affinity": 2.61}, "bottom": {"ionisation_energy": 7.23, "electron_affinity": 2.76}, "gap": 4.47}, "one-shot HSE06": {"top": {"ionisation_energy": 7.83, "electron_affinity": 2.15}, "bottom": {"ionisation_energy": 7.98, "electron_affinity": 2.3}, "gap": 5.68}}}, "r²SCAN+rVV10_structure": {"about": "Coordinations are Hoppe's effective ones, with their weighted bond lengths. An anion's charge is Bader's, with its hydrogens'. A face's anions are those down to 1.2 Å under its outer layer of cations.", "space_group_within_0.05_A": "P1", "its_cut_leaves_two_like_faces": true, "the_crystal": {"coordination": 6.9, "bond_A": 2.141, "bader_charge_e": 2.67, "anions": ["8 O on 3 cations at 2.11 Å, -1.33 e", "8 O on 4 cations at 2.18 Å, -1.34 e"]}, "layers_of_cations_from_the_top": {"coordination": [5.1, 6.3, 6.8, 6.8, 6.8, 6.8, 6.3, 5.1], "bond_A": [2.072, 2.119, 2.137, 2.141, 2.141, 2.138, 2.118, 2.082], "bader_charge_e": [2.6, 2.64, 2.67, 2.67, 2.67, 2.67, 2.64, 2.61]}, "each_face's_anions_and_any_foreign_ones_inside": {"top": ["4 O on 2 cations at 2.00 Å, -1.27 e", "5 O on 3 cations at 2.15 Å, -1.32 e", "2 O on 4 cations at 2.15 Å, -1.34 e"], "bottom": ["4 O on 2 cations at 1.99 Å, -1.26 e", "5 O on 3 cations at 2.14 Å, -1.33 e", "2 O on 4 cations at 2.17 Å, -1.34 e"]}, "cell_A": [[7.286, 0.0, 0.0], [0.0, 10.023, 0.0], [0.0, 0.0, 30.3]], "fractional_positions": {"O": "0.5309 0.3289 0.7694; 0.0433 0.5015 0.7413; 0.9157 0.2249 0.7390; 0.4879 0.5556 0.7341; 0.2766 0.2226 0.7106; 0.7513 0.0332 0.6815; 0.7752 0.5192 0.6809; 0.2464 0.9949 0.6807; 0.6355 0.2966 0.6794; 0.9076 0.7835 0.6784; 0.2698 0.4717 0.6759; 0.2731 0.7204 0.6593; 0.0118 0.2854 0.6476; 0.5088 0.9733 0.6235; 0.0042 0.0240 0.6224; 0.6326 0.7129 0.6198; 0.3878 0.2086 0.6192; 0.0042 0.5226 0.6190; 0.5070 0.4755 0.6162; 0.0078 0.7897 0.5911; 0.7482 0.2100 0.5896; 0.7608 0.4773 0.5610; 0.2569 0.5218 0.5606; 0.7390 0.9733 0.5605; 0.3722 0.7870 0.5605; 0.2452 0.0216 0.5603; 0.1199 0.2885 0.5584; 0.4904 0.2859 0.5297; 0.7471 0.7079 0.5292; 0.9966 0.9749 0.5026; 0.4947 0.0211 0.5016; 0.8598 0.2049 0.5001; 0.4871 0.5209 0.4991; 0.1187 0.7083 0.4989; 0.9884 0.4744 0.4974; 0.4861 0.7885 0.4704; 0.2307 0.2100 0.4702; 0.2419 0.4747 0.4404; 0.8603 0.7859 0.4402; 0.7391 0.5222 0.4400; 0.2209 0.9767 0.4398; 0.6063 0.2906 0.4389; 0.7289 0.0222 0.4388; 0.2280 0.7084 0.4100; 0.9692 0.2877 0.4095; 0.4777 0.9753 0.3836; 0.9803 0.0223 0.3808; 0.5895 0.7133 0.3801; 0.3479 0.2118 0.3789; 0.9751 0.5240 0.3785; 0.4752 0.4745 0.3772; 0.9655 0.7873 0.3504; 0.7080 0.2200 0.3442; 0.7101 0.9683 0.3242; 0.0667 0.2872 0.3209; 0.7302 0.4947 0.3202; 0.3346 0.7923 0.3194; 0.2330 0.5318 0.3187; 0.2160 0.0233 0.3170; 0.6877 0.7218 0.2873; 0.5365 0.0827 0.2656; 0.9502 0.9933 0.2589; 0.0563 0.7152 0.2589; 0.4302 0.8551 0.2306", "Hf": "0.2994 0.4023 0.7389; 0.0221 0.1255 0.6870; 0.0306 0.6098 0.6818; 0.7808 0.8880 0.6298; 0.7767 0.3825 0.6234; 0.5163 0.1106 0.5648; 0.5234 0.6185 0.5624; 0.2609 0.8829 0.5050; 0.2582 0.3848 0.5037; 0.9964 0.1176 0.4448; 0.0049 0.6101 0.4430; 0.7449 0.8807 0.3865; 0.7461 0.3903 0.3811; 0.4882 0.1045 0.3289; 0.4944 0.6187 0.3252; 0.2066 0.8743 0.2655", "Zr": "0.7512 0.3781 0.7361; 0.4867 0.1173 0.6755; 0.5003 0.6041 0.6709; 0.2346 0.8896 0.6201; 0.2390 0.3795 0.6128; 0.9775 0.1107 0.5571; 0.9868 0.6190 0.5551; 0.7247 0.8846 0.4963; 0.7232 0.3819 0.4953; 0.4595 0.1196 0.4373; 0.4659 0.6117 0.4357; 0.2067 0.8815 0.3766; 0.2019 0.3885 0.3703; 0.9518 0.1124 0.3177; 0.9558 0.6222 0.3122; 0.6746 0.9068 0.2591"}}, "run_times": ["a crystal's r²SCAN+rVV10 relaxation in VASP, with steps from PET-MAD, 2 runs (12 to 24 atoms): 255 to 776 s each on 16 vCPUs (AMD EPYC).", "a search of the faces with the learned potential PET-MAD, 4 runs (96 atoms): 537 to 1,080 s each on 16 vCPUs (AMD EPYC, Intel Xeon).", "a film's r²SCAN+rVV10 relaxation in VASP, with steps from PET-MAD, 7 runs (96 atoms): 887 to 2,197 s each on 16 vCPUs (AMD EPYC, Intel Xeon).", "relaxations with the learned potential PET-MAD, 3 runs (96 atoms): 50 to 111 s each on 8 vCPUs (AMD EPYC, Intel Xeon).", "a film's single points in VASP, in r²SCAN+rVV10, r²SCAN, PBEsol and the LDA, with Bader's charges by critic2 (96 atoms): 2,984 s on 16 vCPUs (Intel Xeon).", "a film's one-shot HSE06 single point in VASP, after one in r²SCAN+rVV10 (96 atoms): 2,937 s on 32 vCPUs (AMD EPYC).", "a crystal's single points in VASP, in r²SCAN+rVV10, r²SCAN, PBEsol and the LDA, with Bader's charges by critic2 (24 atoms): 464 s on 8 vCPUs (AMD EPYC).", "a crystal's one-shot HSE06 single point in VASP, after one in r²SCAN+rVV10, 2 runs (24 atoms): 281 to 757 s each on 16 vCPUs (AMD EPYC, Intel Xeon).", "a crystal's single points in VASP, in r²SCAN+rVV10, r²SCAN, PBEsol and the LDA, with Bader's charges by critic2, 2 runs (12 to 24 atoms): 322 to 505 s each on 16 vCPUs (AMD EPYC).", "a crystal's one-shot HSE06 single point in VASP, after one in r²SCAN+rVV10 (12 atoms): 210 s on 8 vCPUs (AMD EPYC)."]}